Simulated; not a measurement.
{"formula": "SrCuO2", "space_group": "P4/mmm", "property": "vacancy", "of": {"defect": "O vacancy", "charge": 0}, "method": {"name": "r²SCAN supercell, relaxed in a fixed cell", "program": "dft", "known_error": "In 25 pure metals the vacancy's energy was 0.3 eV from the measured one on average and up to 1.1 eV off, and O's in twelve oxides 0.8 eV and up to 1.9; no alloy or metallic compound was checked, and of magnetic compounds only two oxides, whose O vacancies were 0.3 and 0.9 eV too high."}, "notes": ["It is in an antiferromagnetic supercell of 80 atoms that repeats every 11.1 Å.", "In the compound the chemical potential of O is at most its element's, and wherever it is lower, the vacancy costs less by as much.", "The remaining notes are on the crystal's structure and ground state.", "Without a U, r²SCAN can turn an insulating oxide or halide with moments into a metal.", "r²SCAN can give a metal moments that are too large, or that the real one lacks, and can choose the wrong order."], "structure": {"cell": {"a": 3.909, "c": 3.445}, "sites": [["Sr", "1a", 0, 0, 0], ["Cu", "1d", 0.5, 0.5, 0.5], ["O", "2e", 0, 0.5, 0.5]], "relaxed_in": "r²SCAN", "starting_structure": "a calculated one from the Open Quantum Materials Database"}, "values": {"formation_energy_with_its_atom_put_in_its_element_eV": 2.39, "the_same_with_no_atom_moved_eV": 3.0, "element_as": "O₂ molecules", "change_of_net_moment_muB": 0.0}, "ground_state": {"method": "r²SCAN", "program": "dft", "energy_above_hull_meV_per_atom": 9, "magnetic_order": "antiferromagnetic"}, "notes_on_the_results": {"notes": ["Relaxing moves the nearest atoms: 2 Cu by 0.05 Å outwards on average.", "A learned potential (PET-OMat) gave DFT its first guess, and found no other low minimum by pushing the atoms around this vacancy.", "The remaining notes are on the crystal's structure and ground state.", "The crystal lies 9 meV per atom above another structure of this formula, one from the Materials Project in space group Cmcm."]}, "run_times": {"this_property": ["The learned potential PET-OMat, relaxations of a supercell with a vacancy (79 atoms, 1 defect position): 31 s on 16 vCPUs (Intel Xeon).", "r²SCAN relaxation in a fixed cell, 2 runs (16 k-points, spin-polarised, 5 steps): 3.4 min (80 atoms) and 3.9 min (79 atoms) on 16 vCPUs (AMD EPYC).", "r²SCAN single point, 2 runs (spin-polarised): 2.6 min (79 atoms, 16 k-points) and 3.8 min (16 atoms, 960 k-points) on 16 vCPUs (AMD EPYC).", "r²SCAN single point (16 atoms, 80 k-points, spin-polarised): 27 s on 4 vCPUs (AMD EPYC).", "r²SCAN single point (79 atoms, 192 k-points, spin-polarised): 12 min on 32 vCPUs (AMD EPYC).", "Together these used 10 vCPU-hours.", "Its runs, timed or not, include those on the perfect crystal, but not any shared ones behind its element's energy."]}}